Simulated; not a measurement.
{"formula": "Cs2Sr2NpS6", "space_group": "C2/m", "property": "effective masses", "method": {"name": "r²SCAN+rVV10 without spin–orbit coupling or phonons, as the bare bands' conductivity masses, averaged over each edge's carriers at 300 K", "program": "The DFT code and BoltzTraP2 26.3.1", "known_error": "We have no test on magnets or on bands as narrow as its electrons', whose masses depend strongly on the functional, and whose real carriers often hop as small polarons."}, "notes": ["A carrier's mass is the harmonic mean over directions.", "The distance to the next band is the least at one k-point, among the states within 0.1 eV of the edge.", "The masses are averaged over magnetic domains.", "The moments are held in their order, which a real crystal may have lost at 300 K. Another order, even of nearly the same energy, can halve or double a heavy mass.", "In reality an actinide's 5f bands are much changed by spin–orbit coupling and by correlation, which are left out, so the figures for any edge that is made of them are only a rough guide.", "The remaining notes are on the crystal's structure and ground state.", "A partly filled 5f shell has several states in r²SCAN, and a calculation can end in one that is up to 0.1 eV per atom above the lowest, with another gap and another ranking of the magnetic orders.", "The ground state's moments on neptunium are the spins alone, without the orbital moments that spin–orbit coupling brings. The real moments on neptunium, and their order, may be quite different, or they may vanish.", "r²SCAN puts the filled 5f levels of neptunium too high and the empty ones too low, so the real gap may be much wider than r²SCAN's.", "r²SCAN+rVV10 can choose the wrong magnetic order, or give one to a crystal that really has none."], "structure": {"cell": {"a": 7.309, "b": 12.405, "c": 8.441, "beta": 107.63}, "sites": [["Cs", "4g", 0, 0.1774, 0], ["Sr", "4h", 0, 0.3351, 0.5], ["Np", "2c", 0, 0, 0.5], ["S", "4i", 0.2222, 0, 0.3164], ["S", "8j", 0.2095, 0.1462, 0.6828]], "relaxed_in": "r²SCAN+rVV10", "starting_structure": "a calculated one from the Alexandria database"}, "values": {"electron_mass_mₑ": 3.9, "electron_masses_by_direction_mₑ": {"along b": 2.1, "at 8° from the normal to the bc plane": 4.9, "at 8° from c": 11}, "electron_density_of_states_mass_mₑ": 4.3, "effective_density_of_conduction_states_at_300_K_per_cm3": 2.2e+20, "distance_to_the_next_conduction_band_of_its_spin_eV": 0.03, "hole_mass_mₑ": 2.5, "hole_masses_by_direction_mₑ": {"along b": 1.8, "at 2° from a": 2.3, "at 2° from the normal to the ab plane": 5.1}, "hole_density_of_states_mass_mₑ": 2.6, "effective_density_of_valence_states_at_300_K_per_cm3": 1.1e+20, "distance_to_the_next_valence_band_of_its_spin_eV": 0.06}, "ground_state": {"method": "r²SCAN+rVV10", "program": "dft", "energy_above_hull_meV_per_atom": 81, "magnetic_order": "antiferromagnetic"}, "notes_on_the_results": {"notes": ["The magnetic cell is twice as large as the crystal's primitive cell. That folds the bands, so the next band can be the same one, brought from another wavevector.", "The remaining notes are on the crystal's structure and ground state.", "The spins lie 7.2 Å or more apart and hardly couple, so they would be paramagnetic at all but the lowest temperatures."]}, "run_times": {"this_property": ["r²SCAN+rVV10 single point with band energies, 5 runs (22 atoms, 64 k-points, spin-polarised): from 79 s (bands at 46 k-points) to 13 min (bands at 284 k-points) on 16 vCPUs, summing to 27 min.", "BoltzTraP2, band interpolation and Boltzmann transport (22 atoms, 26 bands, 554 irreducible k-points): 9 s on 4 vCPUs (AMD EPYC).", "Together these used 7.3 vCPU-hours."]}}